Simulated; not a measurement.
{"formula": "C12H7CuF5N", "space_group": "P-1", "property": "electric field gradients and quadrupole couplings", "method": {"name": "r²SCAN+rVV10", "program": "dft", "known_error": "In our tests on 74 crystals, 83 quadrupole couplings of various elements lay typically 10% from the measured ones, and within 25% four times in five, though small ones can be far off."}, "notes": ["The gradients are for atoms at rest. Vzz is the tensor's principal value of largest size. A coupling is the size of eQVzz/h, for the isotope's tabulated quadrupole moment Q (Stone, IAEA, INDC(NDS)-0833, 2021). A site's number counts its element's sites in the structure's order.", "Our tests had no ²H, and no ¹⁴N in a molecule. Where water or a CH₃, NH₃ or NH₄ group turns, a measured coupling is an average, and can be far smaller.", "The remaining notes are on the crystal's structure and ground state.", "r²SCAN+rVV10 puts Cu's and Ag's filled d levels too high, so such a compound's gap is typically 0.6 to 1.1 eV too narrow, and can close."], "caution": "Some of these results are doubtful; see the notes after them.", "values": {"sites": {"N": {"Vzz_1e21_V_per_m2": -5.68, "asymmetry": 0.04, "isotope": "14N", "quadrupole_coupling_size_MHz": 2.81, "highest_NQR_line_MHz": 2.13}, "H1": {"Vzz_1e21_V_per_m2": 2.9, "asymmetry": 0.07, "isotope": "2H", "quadrupole_coupling_size_MHz": 0.2, "highest_NQR_line_MHz": 0.153}, "H2": {"Vzz_1e21_V_per_m2": 2.83, "asymmetry": 0.04, "isotope": "2H", "quadrupole_coupling_size_MHz": 0.195, "highest_NQR_line_MHz": 0.148}, "H3": {"Vzz_1e21_V_per_m2": 2.79, "asymmetry": 0.08, "isotope": "2H", "quadrupole_coupling_size_MHz": 0.193, "highest_NQR_line_MHz": 0.149}, "H4": {"Vzz_1e21_V_per_m2": 2.79, "asymmetry": 0.04, "isotope": "2H", "quadrupole_coupling_size_MHz": 0.193, "highest_NQR_line_MHz": 0.147}, "H5": {"Vzz_1e21_V_per_m2": 2.82, "asymmetry": 0.08, "isotope": "2H", "quadrupole_coupling_size_MHz": 0.195, "highest_NQR_line_MHz": 0.15}, "H6": {"Vzz_1e21_V_per_m2": 2.76, "asymmetry": 0.03, "isotope": "2H", "quadrupole_coupling_size_MHz": 0.191, "highest_NQR_line_MHz": 0.144}, "H7": {"Vzz_1e21_V_per_m2": 2.85, "asymmetry": 0.06, "isotope": "2H", "quadrupole_coupling_size_MHz": 0.197, "highest_NQR_line_MHz": 0.151}, "Cu": {"Vzz_1e21_V_per_m2": -15.4, "asymmetry": 0.09, "Vzz_axis": "along its bonds to C and N", "isotope": "63Cu", "quadrupole_coupling_size_MHz": 82.0, "highest_NQR_line_MHz": 41.1}, "C1": {"Vzz_1e21_V_per_m2": 2.6, "asymmetry": 0.13}, "C2": {"Vzz_1e21_V_per_m2": 4.53, "asymmetry": 0.36}, "C3": {"Vzz_1e21_V_per_m2": 4.22, "asymmetry": 0.69}, "C4": {"Vzz_1e21_V_per_m2": 2.91, "asymmetry": 0.95}, "C5": {"Vzz_1e21_V_per_m2": 3.14, "asymmetry": 0.93}, "C6": {"Vzz_1e21_V_per_m2": 4.49, "asymmetry": 0.39}, "C7": {"Vzz_1e21_V_per_m2": 3.9, "asymmetry": 0.19}, "C8": {"Vzz_1e21_V_per_m2": 0.79, "asymmetry": 0.6}, "C9": {"Vzz_1e21_V_per_m2": 2.87, "asymmetry": 0.93}, "C10": {"Vzz_1e21_V_per_m2": 4.08, "asymmetry": 0.72}, "C11": {"Vzz_1e21_V_per_m2": 4.63, "asymmetry": 0.33}, "C12": {"Vzz_1e21_V_per_m2": 2.74, "asymmetry": 0.02}, "F1": {"Vzz_1e21_V_per_m2": 28.7, "asymmetry": 0.1}, "F2": {"Vzz_1e21_V_per_m2": 28.7, "asymmetry": 0.13}, "F3": {"Vzz_1e21_V_per_m2": 27.5, "asymmetry": 0.15}, "F4": {"Vzz_1e21_V_per_m2": 27.8, "asymmetry": 0.14}, "F5": {"Vzz_1e21_V_per_m2": 28.5, "asymmetry": 0.11}}}, "structure": {"cell": {"a": 5.876, "b": 6.99, "c": 13.216, "alpha": 91.57, "beta": 91.72, "gamma": 94.38}, "sites": [["N", "2i", 0.0771, 0.2134, 0.3624], ["H", "2i", 0.1471, 0.9321, 0.8659], ["H", "2i", 0.123, 0.1967, 0.0001], ["H", "2i", 0.2385, 0.9148, 0.6846], ["H", "2i", 0.408, 0.2779, 0.0354], ["H", "2i", 0.4026, 0.3387, 0.3942], ["H", "2i", 0.3201, 0.0308, 0.0358], ["H", "2i", 0.5229, 0.3233, 0.2165], ["Cu", "2i", 0.0102, 0.7639, 0.5031], ["C", "2i", 0.0188, 0.8729, 0.8108], ["C", "2i", 0.0271, 0.3876, 0.8029], ["C", "2i", 0.0665, 0.3635, 0.7007], ["C", "2i", 0.0725, 0.8619, 0.7099], ["C", "2i", 0.0893, 0.7276, 0.3689], ["C", "2i", 0.182, 0.6809, 0.1613], ["C", "2i", 0.1989, 0.1914, 0.1595], ["C", "2i", 0.2662, 0.1749, 0.0517], ["C", "2i", 0.2867, 0.278, 0.3344], ["C", "2i", 0.2956, 0.7931, 0.3292], ["C", "2i", 0.3447, 0.7723, 0.2277], ["C", "2i", 0.3527, 0.2682, 0.235], ["F", "2i", 0.1842, 0.477, 0.8672], ["F", "2i", 0.2274, 0.6568, 0.0632], ["F", "2i", 0.272, 0.4369, 0.6695], ["F", "2i", 0.4603, 0.8851, 0.3902], ["F", "2i", 0.4547, 0.1594, 0.8084]], "relaxed_in": "r²SCAN+rVV10", "starting_structure": "a measured one from the Crystallography Open Database"}, "ground_state": {"method": "r²SCAN+rVV10", "program": "dft", "energy_above_hull_meV_per_atom": 388, "magnetic_order": "none"}, "notes_on_the_results": {"notes": ["By Löwdin's projections, Cu's d orbitals hold 9.70 electrons, and dxy + dx²−y² − (dxz + dyz)/2 − dz² is +0.24, with z along the axis of Vzz. These counts move charge from anions to cations, so they compare only between sites with like neighbours, and to about 0.03 electron. A positive imbalance makes Vzz more positive, but uneven p orbitals, which aren't counted, often outweigh it.", "Where the asymmetry is near 1, Vzz's sign and axis say little.", "The remaining notes are on the crystal's structure and ground state.", "Its volume ends 7% smaller than in the measured structure from which it began. The calculation leaves out thermal and zero-point expansion."]}, "run_times": {"this_property": ["r²SCAN+rVV10 single point with electric field gradients (52 atoms, 80 k-points): 37 s on 16 vCPUs (Intel Xeon).", "r²SCAN+rVV10 single point (52 atoms, 80 k-points): 76 s on 16 vCPUs (Intel Xeon).", "Together these used 30 vCPU-minutes."]}}